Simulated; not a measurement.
{"material": "amorphous Al₉₃Ba₇ oxide", "family": "amorphous high-κ oxides", "design": {"base": "Al", "second": "Ba", "second_percent": 7, "third": null, "third_percent": 0, "fourth": null, "fourth_percent": 0, "nitrogen": 0}, "nominal_atomic_percent": {"Al": 37.73, "Ba": 2.84, "O": 59.43}, "method": "One cell of this glass, which learned potentials quenched from the melt and DFT then relaxed. One cell's values scatter about the glass's. Springs kept the hot anions from pairing. So fast a quench leaves more disorder than a real glass has, and the composition may really crystallise or unmix. VASP then calculated the cells in r²SCAN+rVV10 at one k-point, without spin. A cell counts as relaxed if no force is over 0.15 eV/Å. A learned potential proposes how the ions follow a strain or a field, and directions in which it slides are pinned. That can leave one cell's modulus a fifth too high. The moduli are Voigt's averages, an upper bound. Neighbours are counted within 1.32 times the cation's usual distance to its three nearest anions, and their means are over the cations. The mean bond length averages each kind of bond's median. The formation energy is from the elements' crystals and molecules, whose runs had their own cutoff and k-meshes, with no correction. The electrons' responses are plain r²SCAN's. The spectrum is of independent electrons on a finer mesh, with the empty bands raised by HSE06's shift. Tauc's line is fitted where α is 30,000 to 200,000 per cm, and no gap is given where it ends well below the cells' lowest transitions. The index is at 633 nm, from ε∞ in a finite field, with that spectrum's dispersion.", "check_against_measurements": {"summary": "Against measurements on dense films and bulk glasses of oxides and oxynitrides, this method's mean error, and its root-mean-square error in a change, were: density 1% low and 5% (45 cases); Young's modulus 18% low and 21% (29 cases); index 1% high and 3% (34 cases); dielectric constant κ 3% low and 37% (76 cases); Tauc gap 13% low and 23% (31 cases, and 1 with no value). Over amorphous materials of all sorts, they were 1% high and 2% for 50 bond lengths, and 1% high and 13% for 53 coordination numbers. No formation energy or thermal conductivity was compared.", "properties": {"density": {"bar": "met", "least_change_taken_as_resolved": "12%"}, "Young's modulus": {"bar": "missed, with an error in a change of 21% (23% among films), against a bar of 11% and 64% for predicting no change", "least_change_taken_as_resolved": "26%"}, "refractive index": {"bar": "missed, with an error in a change of 4.1% among films, against a bar of 3.5% and 19% for predicting no change", "least_change_taken_as_resolved": "7%"}, "dielectric constant κ": {"bar": "missed, with an error in a change of 37% (45% among films), against a bar of 15% and 90% for predicting no change", "least_change_taken_as_resolved": "57%"}, "Tauc gap": {"bar": "missed, with an error in a change of 23%, against a bar of 9% and 39% for predicting no change", "least_change_taken_as_resolved": "26%"}, "mean bond length": {"bar": "missed, with an error in a change of 2.7% among films, against a bar of 2% and 22% for predicting no change", "least_change_taken_as_resolved": "4%"}, "mean coordination number": {"bar": "missed, with an error in a change of 13% (15% among films), against a bar of 10% and 69% for predicting no change", "least_change_taken_as_resolved": "17%"}}}, "atoms_in_the_cell": {"Al": 38, "Ba": 3, "O": 60}, "density_g_per_cm3": 3.473, "youngs_modulus_gpa": 154.024, "mean_coordination": 4.927, "mean_bond_length_angstrom": 1.952, "formation_energy_ev_per_atom": -3.23, "static_dielectric_constant": 9.176, "refractive_index": 1.69, "tauc_gap_ev": 5.689, "bulk_modulus_gpa": 119.399, "shear_modulus_gpa": 59.932, "electronic_dielectric_constant": 2.812, "hse06_gap_between_levels_at_gamma_ev": 5.401, "failures": [], "structure_from_the_learned_potential": {"cubic_cell_side_angstrom": 10.467, "positions_angstrom": {"Al": [[5.166, 3.372, 5.73], [8.278, 3.63, 9.219], [8.068, 4.14, 5.516], [8.861, 5.814, 7.599], [2.053, 0.85, 0.944], [10.359, 4.276, 3.434], [0.895, 4.921, 8.313], [1.724, 6.939, 3.605], [8.428, 1.526, 4.161], [3.898, 4.399, 8.198], [2.136, 3.545, 0.937], [6.006, 0.492, 10.074], [9.757, 2.332, 6.969], [4.005, 5.604, 4.531], [2.77, 8.175, 6.043], [6.967, 5.073, 3.259], [2.094, 3.152, 5.902], [4.844, 7.818, 3.669], [3.544, 6.963, 8.981], [10.383, 6.684, 5.615], [0.886, 10.326, 7.584], [7.639, 2.479, 1.44], [8.877, 0.545, 9.49], [5.882, 0.084, 2.797], [10.333, 9.805, 5.193], [10.111, 4.684, 0.435], [3.949, 0.694, 5.193], [3.681, 6.089, 1.509], [9.661, 7.105, 2.472], [1.827, 9.325, 2.56], [5.46, 3.71, 0.314], [6.365, 5.309, 8.151], [8.073, 8.545, 3.858], [4.281, 8.817, 0.69], [9.633, 0.133, 1.988], [3.371, 1.875, 8.817], [1.219, 1.672, 3.751], [3.736, 9.673, 8.18]], "Ba": [[0.624, 7.947, 9.964], [7.082, 7.204, 0.194], [6.686, 10.027, 6.731]], "O": [[8.517, 10.285, 4.719], [2.355, 0.337, 8.37], [6.564, 4.061, 1.825], [2.402, 1.53, 5.167], [5.244, 4.506, 7.055], [7.151, 1.388, 2.918], [5.28, 1.656, 5.861], [2.925, 7.05, 0.206], [6.299, 8.971, 3.76], [10.159, 10.031, 8.834], [7.456, 6.743, 8.088], [9.545, 6.325, 0.897], [0.07, 6.48, 7.485], [9.841, 1.571, 3.103], [4.425, 3.234, 9.397], [8.954, 5.633, 5.798], [8.841, 3.423, 0.486], [2.808, 8.123, 7.876], [4.226, 7.192, 5.358], [8.938, 2.076, 8.541], [7.953, 6.778, 3.128], [5.681, 9.975, 1.083], [0.915, 10.271, 3.787], [8.61, 4.078, 3.637], [3.58, 4.033, 5.137], [3.982, 9.729, 6.333], [0.897, 7.83, 2.296], [2.315, 2.082, 10.259], [10.415, 0.81, 6.42], [2.982, 8.409, 3.609], [4.394, 0.362, 3.562], [6.774, 4.464, 9.693], [0.86, 3.305, 4.522], [4.923, 5.933, 9.026], [7.326, 10.253, 9.163], [0.673, 10.271, 1.192], [0.575, 3.572, 7.1], [1.685, 6.857, 5.368], [0.643, 4.171, 1.863], [2.574, 5.553, 8.145], [4.601, 8.614, 9.44], [1.187, 9.186, 6.278], [6.277, 2.061, 0.339], [8.544, 2.43, 5.677], [2.092, 2.028, 2.237], [2.987, 9.843, 1.222], [3.824, 4.382, 1.081], [2.909, 5.803, 3.084], [8.649, 0.879, 0.743], [7.819, 4.231, 7.419], [0.084, 6.031, 3.731], [3.04, 2.943, 7.425], [6.47, 4.1, 4.793], [8.963, 8.95, 2.341], [4.725, 0.625, 8.846], [9.532, 8.158, 4.993], [4.805, 7.523, 1.774], [9.541, 4.924, 9.064], [5.438, 6.029, 3.567], [1.236, 4.488, 10.049]]}}, "structure_relaxed_by_dft": {"cubic_cell_side_angstrom": 10.465, "positions_angstrom": {"Al": [[5.162, 3.372, 5.741], [8.267, 3.627, 9.219], [8.061, 4.142, 5.512], [8.864, 5.804, 7.601], [2.049, 0.851, 0.929], [10.353, 4.273, 3.437], [0.896, 4.914, 8.314], [1.721, 6.933, 3.6], [8.424, 1.539, 4.158], [3.897, 4.403, 8.208], [2.132, 3.542, 0.946], [6.005, 0.483, 10.078], [9.748, 2.327, 6.973], [4.009, 5.594, 4.527], [2.769, 8.175, 6.036], [6.962, 5.077, 3.253], [2.093, 3.144, 5.9], [4.843, 7.815, 3.667], [3.543, 6.969, 8.973], [10.381, 6.687, 5.622], [0.891, 10.318, 7.576], [7.63, 2.484, 1.444], [8.883, 0.544, 9.5], [5.884, 0.081, 2.792], [10.326, 9.807, 5.188], [10.106, 4.674, 0.432], [3.949, 0.686, 5.189], [3.697, 6.088, 1.509], [9.652, 7.089, 2.468], [1.821, 9.325, 2.552], [5.465, 3.713, 0.314], [6.361, 5.317, 8.161], [8.071, 8.539, 3.854], [4.258, 8.792, 0.681], [9.631, 0.134, 2.002], [3.378, 1.877, 8.813], [1.219, 1.672, 3.748], [3.745, 9.674, 8.17]], "Ba": [[0.616, 7.925, 9.973], [7.103, 7.329, 0.177], [6.709, 10.05, 6.729]], "O": [[8.523, 10.29, 4.699], [2.362, 0.342, 8.353], [6.559, 4.049, 1.829], [2.399, 1.52, 5.165], [5.241, 4.51, 7.062], [7.147, 1.388, 2.917], [5.272, 1.655, 5.868], [2.948, 7.083, 0.213], [6.302, 8.971, 3.761], [10.165, 10.025, 8.836], [7.462, 6.746, 8.095], [9.533, 6.318, 0.888], [0.074, 6.474, 7.488], [9.84, 1.581, 3.106], [4.434, 3.232, 9.395], [8.965, 5.622, 5.801], [8.839, 3.413, 0.484], [2.804, 8.128, 7.872], [4.219, 7.19, 5.352], [8.914, 2.067, 8.54], [7.952, 6.772, 3.132], [5.672, 9.96, 1.083], [0.904, 10.27, 3.777], [8.601, 4.075, 3.635], [3.575, 4.028, 5.136], [3.986, 9.723, 6.324], [0.887, 7.826, 2.296], [2.321, 2.09, 10.25], [10.392, 0.797, 6.424], [2.974, 8.404, 3.601], [4.399, 0.355, 3.561], [6.773, 4.464, 9.694], [0.862, 3.306, 4.522], [4.914, 5.931, 9.036], [7.338, 10.223, 9.188], [0.669, 10.27, 1.195], [0.574, 3.559, 7.099], [1.681, 6.852, 5.367], [0.632, 4.162, 1.865], [2.571, 5.56, 8.155], [4.61, 8.615, 9.425], [1.194, 9.19, 6.257], [6.274, 2.054, 0.339], [8.543, 2.434, 5.677], [2.087, 2.028, 2.232], [2.983, 9.839, 1.213], [3.826, 4.382, 1.075], [2.913, 5.801, 3.079], [8.646, 0.872, 0.755], [7.81, 4.233, 7.419], [0.081, 6.028, 3.729], [3.04, 2.952, 7.424], [6.458, 4.109, 4.799], [8.961, 8.94, 2.331], [4.734, 0.628, 8.84], [9.521, 8.158, 5.0], [4.819, 7.523, 1.776], [9.548, 4.9, 9.056], [5.438, 6.027, 3.566], [1.24, 4.49, 10.053]]}}, "run_times": ["melt and quench on the learned potential PET-MAD-S 1.6 (with VASP's single points, to correct its pressure), 6 runs (99 to 101 atoms): 2,718 to 7,644 s each on 4 vCPUs (AMD EPYC, Intel Xeon).", "r²SCAN+rVV10 relaxation in VASP, 6 runs (99 to 101 atoms): 227 to 1,222 s each on 16 vCPUs (AMD EPYC).", "r²SCAN response to a field in VASP, 4 runs (101 atoms): 559 to 1,292 s each on 16 vCPUs (AMD EPYC, Intel Xeon).", "r²SCAN+rVV10 force constants in VASP, 4 runs (101 atoms): 416 to 613 s each on 16 vCPUs (AMD EPYC, Intel Xeon).", "r²SCAN+rVV10 elastic constants in VASP, 6 runs (99 to 101 atoms): 611 to 1,339 s each on 16 vCPUs (AMD EPYC).", "HSE06 levels in VASP, 4 runs (101 atoms): 153 to 743 s each on 16 vCPUs (AMD EPYC).", "r²SCAN optical spectrum in VASP, 4 runs (101 atoms): 350 to 840 s each on 16 vCPUs (AMD EPYC, Intel Xeon)."]}